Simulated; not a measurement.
{"material": "amorphous SiO₂/largely crystalline HfO₂ with an oxide layer of 75% Ti and 25% V", "family": "dipole layers between amorphous silica and largely crystalline hafnia", "design": {"dopant": "V", "codopant": "Ti", "share": 75}, "added_cations_1e14_per_cm2": {"Ti": 5.44, "V": 1.81}, "method": "Learned potentials made this structure. NEP89 quenched the two films, and PET-MAD relaxed them, and then, with every mass set to 25 u, melted the middle of the stack at 5000 K, held it at 3200 K for 4.5 ps, cooled it to 1400 K in 9 ps and then to 100 K, and relaxed it. r²SCAN at 500 eV (PAW, Γ point, dipole correction) then relaxed it for up to 12 steps, towards 0.12 eV/Å. Atoms tagged 0 stayed where the potentials put them, and those tagged 2 moved as one body. The undoped stacks' and crystalline oxides' values were calculated beforehand in the DFT code, with the same PAW files. A threshold shift is the vacuum step of a blank, which is the same stack with a layer of HfO₂, less this stack's.", "check_against_measurements": "This method missed its check: for six elements, differences between mean shifts were 0.32 V off, where 0.25 was allowed and predicting no change gives 0.44. That supports a large change's direction, and not its size. The other quantities are unchecked. Measured with Ti alone, in other stacks: about +0.25 V for 1 nm of its oxide (Maeng et al., Applied Physics Letters 96, 082905, 2010). No measured shift was compared for V.", "limits": "There is no silicon channel, gate metal or fixed charge, and the layer was put at the interface by hand. The potentials have no explicit long-range electrostatics. PET-MAD's energies favour large dipoles more than r²SCAN's do, so it probably exaggerates differences between layers. The slab's free faces can set its gap. The melt's height is fixed by an assumed volume for each oxide, which the added thickness mostly repeats.", "note": "This is one small glass. Its step scatters from glass to glass by 0.6 to 1.2 V, depending on the layer, so only the mean of many is a prediction. A state's shares are as the DFT code divides it among the atoms, and another division would give other shares.", "zero_of_the_shifts": "The blank only adds HfO₂ to HfO₂, which should shift nothing, yet its vacuum step lies 0.26 ± 0.05 V from that of the stack with no layer, for an unknown cause. So the zero of these shifts is unsure by about that much, and those from the blank were mostly more negative than the measured ones. This layer's mean shift is negative from the blank and positive from the stack with no layer, so the calculation doesn't show which way it moves a threshold.", "threshold_shift_of_all_cells_V": {"mean": -0.18, "standard_error": 0.066, "cells": 126, "mean_from_the_stack_with_no_layer": 0.095}, "r2SCAN": {"vacuum_step_hafnia_less_silica_eV": -1.646, "slab_gap_eV": 1.424, "highest_filled_state_shares": {"Si": 0.0, "O": 0.95, "Hf": 0.05, "Ti": 0.0, "V": 0.0}, "lowest_empty_state_shares": {"Si": 0.0, "O": 0.25, "Hf": 0.01, "Ti": 0.04, "V": 0.69}, "threshold_shift_V": 0.173, "largest_force_left_eV_per_angstrom": 0.144, "dopants": {"Ti": {"effective_coordination_number": 4.54, "oxygen_bond_angstrom": 1.883, "share_of_its_oxygens_on_Si": 0.32, "share_of_its_oxygens_on_Hf": 0.68}, "V": {"effective_coordination_number": 4.09, "oxygen_bond_angstrom": 1.758, "share_of_its_oxygens_on_Si": 0.0, "share_of_its_oxygens_on_Hf": 0.75}}, "Si_O_Si_bridges": 43, "oxygens_on_one_Si": 10, "O_O_bonds": 0}, "structure_from_the_learned_potentials": {"cell_angstrom": [10.5, 10.5, 29.0], "elements": "Si Si O O O O O Si O O Si O O O Si O O O Si O O Si Si O O O O Si O O O O Si O Si O Si O Si O O O O O Si O Si Si Si O O Si Si O O O O O O Si O O O O O Si O Si Si O Si O O O O Hf O Hf Hf Hf O O O O O O Hf Hf Hf O O O Hf Hf Hf O O O O O Hf O O O O Hf Hf O O Hf O Hf O O O Hf Hf O O O Hf Hf O O Hf O Hf Hf O Hf O Hf O O O O O O O O O O O O O O Ti O O O O O O Ti O Ti O O O O O Ti O V Ti V O O Ti", "tags": "0001110101000000110010010001101100011110110111111000000001011011000101102221221221121121121221121121222211112222121212121211112221221111111122221111111111111111111111111", "positions_angstrom": [[7.484, 8.54, 6.216], [7.099, 0.85, 6.204], [1.597, 6.34, 5.873], [5.836, 0.249, 12.055], [5.182, 4.499, 12.141], [8.166, 9.253, 11.309], [4.735, 9.194, 8.882], [1.573, 8.023, 11.169], [6.748, 2.186, 5.338], [10.176, 0.563, 11.137], [2.865, 2.581, 6.341], [6.34, 3.605, 7.448], [8.898, 7.745, 6.262], [1.711, 3.65, 5.904], [1.023, 4.974, 6.515], [5.766, 0.5, 7.104], [2.557, 5.135, 12.815], [7.977, 4.563, 11.851], [5.43, 6.338, 5.979], [4.28, 2.982, 5.701], [6.562, 2.536, 11.038], [6.027, 9.98, 8.354], [9.657, 0.68, 8.034], [10.191, 3.045, 11.409], [5.428, 6.012, 7.594], [2.886, 7.628, 7.83], [1.308, 4.886, 8.117], [3.582, 4.071, 12.073], [1.598, 6.553, 10.385], [9.919, 5.189, 6.323], [6.622, 0.354, 9.572], [10.383, 5.261, 12.762], [6.574, 5.019, 8.231], [10.076, 2.051, 8.829], [5.82, 3.424, 5.907], [1.758, 1.828, 10.172], [5.785, 1.155, 10.711], [3.262, 2.719, 12.919], [1.192, 5.203, 13.743], [6.456, 7.503, 5.55], [4.329, 1.475, 10.068], [9.917, 5.197, 10.101], [7.07, 8.876, 7.764], [1.19, 6.392, 14.821], [6.514, 4.134, 11.247], [6.388, 4.865, 9.808], [9.584, 4.546, 11.543], [6.771, 8.266, 15.474], [9.549, 9.667, 10.593], [3.097, 2.569, 7.94], [2.08, 8.963, 5.744], [1.762, 10.338, 6.574], [2.645, 7.499, 6.226], [8.332, 1.097, 7.224], [2.472, 10.2, 8.018], [7.482, 9.965, 5.404], [10.321, 6.966, 8.274], [2.619, 8.87, 10.268], [4.007, 6.961, 5.536], [0.613, 5.907, 9.249], [1.876, 8.315, 12.759], [2.395, 1.121, 5.82], [9.398, 9.921, 9.008], [3.301, 3.842, 10.463], [0.201, 0.15, 6.904], [9.241, 6.435, 7.153], [7.943, 5.784, 7.844], [0.167, 1.906, 10.37], [3.154, 8.936, 8.752], [0.044, 8.464, 10.917], [3.125, 2.456, 9.583], [5.884, 4.93, 5.252], [5.589, 4.032, 21.732], [5.591, 7.532, 21.725], [8.117, 0.538, 21.926], [0.117, 7.443, 19.598], [8.114, 7.536, 21.923], [4.332, 0.532, 23.309], [5.522, 0.396, 19.581], [9.582, 4.034, 23.321], [2.862, 7.529, 21.916], [0.202, 8.676, 15.391], [3.569, 3.999, 18.184], [0.342, 0.545, 21.728], [8.616, 1.743, 15.892], [6.85, 5.605, 20.196], [4.334, 4.03, 23.315], [5.267, 3.993, 19.576], [2.856, 9.135, 18.278], [5.622, 2.284, 23.689], [1.666, 0.271, 18.027], [0.338, 4.032, 21.738], [9.583, 7.535, 23.31], [9.495, 10.333, 15.439], [8.318, 4.302, 19.565], [3.183, 2.278, 23.744], [1.554, 9.207, 20.014], [4.33, 5.748, 19.919], [0.374, 9.286, 23.672], [9.362, 5.631, 16.071], [1.751, 9.282, 22.205], [0.34, 7.531, 21.727], [2.866, 0.535, 21.919], [3.184, 9.28, 23.73], [8.465, 0.084, 13.782], [0.337, 0.427, 19.551], [2.788, 5.854, 18.508], [9.545, 7.705, 17.739], [8.433, 5.79, 23.743], [9.586, 0.536, 23.313], [5.593, 0.542, 21.73], [1.747, 2.282, 22.218], [6.972, 7.626, 18.276], [5.622, 9.283, 23.677], [4.38, 2.107, 19.651], [6.999, 5.784, 22.214], [2.178, 1.977, 14.384], [8.114, 4.035, 21.935], [4.037, 7.402, 18.086], [3.184, 5.785, 23.741], [5.489, 7.478, 19.616], [7.001, 9.286, 22.213], [1.107, 5.307, 17.248], [6.788, 6.677, 15.802], [4.325, 0.092, 15.722], [8.919, 3.628, 17.612], [4.331, 7.529, 23.304], [1.746, 5.779, 22.217], [8.435, 9.285, 23.741], [2.8, 2.048, 18.232], [0.373, 5.787, 23.689], [6.998, 2.286, 22.22], [6.793, 9.234, 20.117], [5.869, 1.259, 14.877], [8.004, 9.103, 16.2], [6.898, 2.658, 20.031], [9.503, 5.788, 19.686], [1.642, 6.055, 20.068], [9.461, 9.228, 19.732], [9.298, 1.962, 19.409], [8.435, 2.284, 23.748], [5.622, 5.783, 23.681], [0.374, 2.282, 23.692], [2.863, 4.031, 21.932], [4.313, 9.269, 19.758], [0.75, 0.481, 14.515], [7.244, 9.781, 12.754], [2.781, 9.171, 16.022], [6.564, 2.274, 17.264], [6.992, 3.976, 15.233], [3.23, 1.915, 16.019], [3.156, 0.121, 14.019], [6.837, 8.397, 13.851], [0.208, 6.99, 16.426], [5.459, 9.021, 15.963], [0.121, 3.983, 16.564], [6.679, 4.685, 18.054], [1.639, 1.982, 19.948], [4.233, 0.338, 17.8], [7.264, 0.313, 18.366], [1.012, 3.768, 14.662], [1.83, 9.276, 14.413], [1.484, 7.586, 17.921], [6.947, 2.303, 15.658], [7.55, 5.228, 16.508], [8.455, 1.632, 17.952], [1.009, 2.693, 17.265], [9.609, 0.312, 17.577], [8.116, 8.973, 18.403]]}, "structure_after_r2SCAN": {"cell_angstrom": [10.5, 10.5, 29.0], "elements": "Si Si O O O O O Si O O Si O O O Si O O O Si O O Si Si O O O O Si O O O O Si O Si O Si O Si O O O O O Si O Si Si Si O O Si Si O O O O O O Si O O O O O Si O Si Si O Si O O O O Hf O Hf Hf Hf O O O O O O Hf Hf Hf O O O Hf Hf Hf O O O O O Hf O O O O Hf Hf O O Hf O Hf O O O Hf Hf O O O Hf Hf O O Hf O Hf Hf O Hf O Hf O O O O O O O O O O O O O O Ti O O O O O O Ti O Ti O O O O O Ti O V Ti V O O Ti", "tags": "0001110101000000110010010001101100011110110111111000000001011011000101102221221221121121121221121121222211112222121212121211112221221111111122221111111111111111111111111", "positions_angstrom": [[7.484, 8.54, 6.216], [7.099, 0.85, 6.204], [1.597, 6.34, 5.873], [5.872, 0.229, 11.968], [5.254, 4.44, 12.152], [8.143, 9.185, 11.151], [4.735, 9.194, 8.882], [1.592, 7.919, 11.093], [6.748, 2.186, 5.338], [10.192, 0.514, 11.098], [2.865, 2.581, 6.341], [6.34, 3.605, 7.448], [8.898, 7.745, 6.262], [1.711, 3.65, 5.904], [1.023, 4.974, 6.515], [5.766, 0.5, 7.104], [2.612, 4.987, 12.574], [8.004, 4.52, 11.836], [5.43, 6.338, 5.979], [4.28, 2.982, 5.701], [6.578, 2.525, 10.948], [6.027, 9.98, 8.354], [9.657, 0.68, 8.034], [10.193, 3.001, 11.386], [5.428, 6.012, 7.594], [2.886, 7.628, 7.83], [1.308, 4.886, 8.117], [3.699, 3.921, 12.007], [1.598, 6.48, 10.322], [9.919, 5.189, 6.323], [6.686, 0.357, 9.524], [10.426, 5.245, 12.651], [6.574, 5.019, 8.231], [10.076, 2.051, 8.829], [5.82, 3.424, 5.907], [1.779, 1.81, 10.173], [5.815, 1.136, 10.641], [3.399, 2.593, 12.889], [1.284, 4.962, 13.494], [6.456, 7.503, 5.55], [4.346, 1.358, 9.995], [9.889, 5.142, 10.036], [7.07, 8.876, 7.764], [1.468, 6.062, 14.641], [6.551, 4.112, 11.216], [6.406, 4.886, 9.808], [9.588, 4.498, 11.48], [6.949, 7.986, 15.222], [9.577, 9.612, 10.552], [3.097, 2.569, 7.94], [2.08, 8.963, 5.744], [1.762, 10.338, 6.574], [2.645, 7.499, 6.226], [8.332, 1.097, 7.224], [2.472, 10.2, 8.018], [7.482, 9.965, 5.404], [10.321, 6.966, 8.274], [2.596, 8.847, 10.247], [4.007, 6.961, 5.536], [0.585, 5.871, 9.214], [2.032, 8.028, 12.651], [2.395, 1.121, 5.82], [9.459, 9.883, 8.97], [3.459, 3.738, 10.397], [0.201, 0.15, 6.904], [9.241, 6.435, 7.153], [7.943, 5.784, 7.844], [0.186, 1.868, 10.354], [3.154, 8.936, 8.752], [0.068, 8.425, 10.969], [3.161, 2.375, 9.551], [5.884, 4.93, 5.252], [5.957, 3.54, 21.291], [5.959, 7.04, 21.285], [8.484, 0.046, 21.485], [0.486, 7.005, 19.205], [8.481, 7.044, 21.482], [4.7, 0.04, 22.868], [5.828, -0.078, 19.154], [9.95, 3.542, 22.88], [3.23, 7.037, 21.476], [0.483, 8.354, 15.172], [3.925, 3.529, 17.749], [0.71, 0.053, 21.287], [8.848, 1.351, 15.706], [7.197, 5.125, 19.76], [4.702, 3.538, 22.874], [5.644, 3.513, 19.083], [3.235, 8.674, 17.839], [5.99, 1.792, 23.248], [1.995, -0.188, 17.592], [0.706, 3.54, 21.297], [9.95, 7.043, 22.869], [9.748, 9.994, 15.163], [8.715, 3.89, 19.225], [3.551, 1.786, 23.303], [1.926, 8.722, 19.577], [4.694, 5.244, 19.471], [0.742, 8.795, 23.231], [9.612, 5.191, 15.772], [2.118, 8.791, 21.764], [0.708, 7.039, 21.287], [3.234, 0.043, 21.478], [3.551, 8.788, 23.289], [8.738, -0.172, 13.536], [0.7, -0.072, 19.136], [3.13, 5.364, 18.086], [9.84, 7.276, 17.426], [8.8, 5.298, 23.302], [9.954, 0.044, 22.872], [5.961, 0.05, 21.289], [2.114, 1.79, 21.777], [7.329, 7.086, 17.841], [5.99, 8.791, 23.236], [4.732, 1.658, 19.268], [7.366, 5.292, 21.774], [2.375, 1.747, 14.374], [8.482, 3.543, 21.494], [4.365, 6.907, 17.668], [3.552, 5.293, 23.3], [5.831, 6.977, 19.171], [7.369, 8.795, 21.772], [1.348, 4.77, 17.002], [6.953, 6.364, 15.293], [4.669, -0.243, 15.344], [9.39, 3.04, 17.436], [4.699, 7.037, 22.864], [2.114, 5.287, 21.776], [8.803, 8.794, 23.3], [3.167, 1.586, 17.827], [0.741, 5.295, 23.248], [7.366, 1.794, 21.779], [7.149, 8.73, 19.664], [6.298, 0.756, 14.524], [8.31, 8.674, 15.869], [7.313, 2.177, 19.511], [9.859, 5.38, 19.351], [2.012, 5.592, 19.644], [9.803, 8.766, 19.372], [9.631, 1.38, 19.223], [8.802, 1.793, 23.308], [5.99, 5.292, 23.24], [0.742, 1.79, 23.251], [3.231, 3.539, 21.491], [4.675, 8.769, 19.335], [0.989, 0.195, 14.328], [7.292, 9.75, 12.629], [3.159, 8.772, 15.658], [6.678, 1.903, 16.956], [7.283, 3.566, 14.907], [3.801, 1.578, 15.732], [3.364, -0.087, 13.776], [6.776, 8.34, 13.635], [0.504, 6.652, 16.108], [5.767, 8.715, 15.996], [0.363, 3.554, 16.226], [7.092, 4.281, 17.595], [1.948, 1.551, 19.487], [4.511, -0.084, 17.468], [7.554, -0.131, 17.969], [1.089, 3.512, 14.306], [2.081, 9.056, 14.186], [1.821, 7.112, 17.48], [7.21, 1.914, 15.4], [7.777, 4.98, 16.054], [8.755, 1.204, 17.778], [1.469, 2.154, 16.407], [9.924, -0.079, 17.3], [8.425, 8.496, 18.051]]}, "run_times": ["melt and quench of 2 cells with the learned potential PET-MAD, 64 runs (169 atoms): 1,965 to 6,290 s each on 4 vCPUs (AMD EPYC, Intel Xeon).", "r²SCAN relaxation, 128 runs (169 atoms): 113 to 1,026 s each on 16 vCPUs (AMD EPYC, Intel Xeon).", "HSE06 single point, 4 runs (169 atoms): 698 to 1,092 s each on 16 vCPUs (AMD EPYC, Intel Xeon)."]}